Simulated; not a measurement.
{"material": "amorphous SiO₂/largely crystalline HfO₂ with an oxide layer of 75% Po and 25% In", "family": "dipole layers between amorphous silica and largely crystalline hafnia", "design": {"dopant": "Po", "codopant": "In", "share": 25}, "added_cations_1e14_per_cm2": {"In": 1.81, "Po": 5.44}, "method": "Learned potentials made this structure. NEP89 quenched the two films, and PET-MAD relaxed them, and then, with every mass set to 25 u, melted the middle of the stack at 5000 K, held it at 3200 K for 4.5 ps, cooled it to 1400 K in 9 ps and then to 100 K, and relaxed it. r²SCAN at 500 eV (PAW, Γ point, dipole correction) then relaxed it for up to 12 steps, towards 0.12 eV/Å. Atoms tagged 0 stayed where the potentials put them, and those tagged 2 moved as one body. The undoped stacks' and crystalline oxides' values were calculated beforehand in the DFT code, with the same PAW files. A threshold shift is the vacuum step of a blank, which is the same stack with a layer of HfO₂, less this stack's.", "check_against_measurements": "This method missed its check: for six elements, differences between mean shifts were 0.32 V off, where 0.25 was allowed and predicting no change gives 0.44. That supports a large change's direction, and not its size. The other quantities are unchecked. No measured shift was compared for In. No measured shift was compared for Po.", "limits": "There is no silicon channel, gate metal or fixed charge, and the layer was put at the interface by hand. The potentials have no explicit long-range electrostatics. PET-MAD's energies favour large dipoles more than r²SCAN's do, so it probably exaggerates differences between layers. The slab's free faces can set its gap. The melt's height is fixed by an assumed volume for each oxide, which the added thickness mostly repeats.", "note": "This is one small glass. Its step scatters from glass to glass by 0.6 to 1.2 V, depending on the layer, so only the mean of many is a prediction. A state's shares are as the DFT code divides it among the atoms, and another division would give other shares.", "zero_of_the_shifts": "The blank only adds HfO₂ to HfO₂, which should shift nothing, yet its vacuum step lies 0.26 ± 0.05 V from that of the stack with no layer, for an unknown cause. So the zero of these shifts is unsure by about that much, and those from the blank were mostly more negative than the measured ones.", "threshold_shift_of_all_cells_V": {"mean": -0.716, "standard_error": 0.068, "cells": 125, "mean_from_the_stack_with_no_layer": -0.455}, "r2SCAN": {"vacuum_step_hafnia_less_silica_eV": -1.289, "slab_gap_eV": 2.976, "highest_filled_state_shares": {"O": 0.96, "Si": 0.02, "Hf": 0.01, "Po": 0.0, "In": 0.0}, "lowest_empty_state_shares": {"O": 0.47, "Si": 0.01, "Hf": 0.05, "Po": 0.43, "In": 0.04}, "threshold_shift_V": -0.71, "largest_force_left_eV_per_angstrom": 0.083, "dopants": {"In": {"effective_coordination_number": 4.11, "oxygen_bond_angstrom": 2.085, "share_of_its_oxygens_on_Si": 0.0, "share_of_its_oxygens_on_Hf": 0.62}, "Po": {"effective_coordination_number": 3.58, "oxygen_bond_angstrom": 2.058, "share_of_its_oxygens_on_Si": 0.11, "share_of_its_oxygens_on_Hf": 0.5}}, "Si_O_Si_bridges": 45, "oxygens_on_one_Si": 6, "O_O_bonds": 0}, "HSE06_on_that_structure": {"vacuum_step_hafnia_less_silica_eV": -1.353, "slab_gap_eV": 3.963}, "structure_from_the_learned_potentials": {"cell_angstrom": [10.5, 10.5, 29.0], "elements": "O O O O Si O O Si O O O Si O O Si O O Si O O O O O O O O O O Si O Si O Si O O Si O Si O O O O Si O Si O O Si O O Si Si Si O O Si O O O O O Si Si O Si Si O Si Si Si O O O O O O O O O O O Hf Hf O Hf Hf O O O O O O O O O O O O O Hf O Hf O Hf O O O Hf O O O O Hf O O O O O Hf O Hf O Hf Hf Hf Hf Hf Hf Hf Hf O O O Hf Hf O O Hf O O O Hf O Hf Po O O O O O Po Po O O In O Po O In O O O Po O Po O O", "tags": "10111101010011110011001101001001100010001001010101010111000000010100100111211111222121211122212122222212121112221111221211211111212212222222111211111111111111111111111", "positions_angstrom": [[1.148, 1.898, 9.659], [8.316, 8.392, 5.189], [5.554, 3.476, 10.952], [2.511, 2.991, 11.919], [1.296, 2.962, 10.871], [8.576, 4.788, 11.915], [6.318, 6.711, 5.011], [5.316, 1.897, 10.941], [1.421, 1.264, 5.265], [6.234, 0.877, 9.973], [6.534, 1.057, 5.69], [5.37, 5.598, 5.702], [4.192, 9.415, 9.86], [4.341, 5.146, 9.329], [8.677, 8.908, 11.272], [10.433, 2.764, 11.792], [9.181, 1.003, 5.331], [1.27, 0.757, 8.562], [8.11, 7.46, 11.868], [5.699, 1.268, 12.413], [0.269, 9.429, 5.466], [5.67, 9.144, 5.498], [2.336, 4.518, 14.19], [3.067, 7.427, 8.764], [2.613, 5.385, 7.306], [6.495, 5.868, 10.645], [7.86, 4.992, 7.867], [8.038, 2.604, 7.048], [5.123, 5.018, 10.732], [3.978, 0.631, 5.466], [2.709, 4.539, 5.922], [9.043, 6.21, 9.77], [2.73, 8.715, 9.721], [3.137, 3.019, 6.219], [5.168, 0.045, 7.763], [8.206, 8.943, 8.09], [1.558, 9.756, 9.203], [0.126, 0.5, 5.848], [1.202, 4.577, 5.329], [2.591, 0.856, 7.635], [1.926, 10.395, 19.646], [9.595, 8.329, 7.511], [6.825, 8.054, 5.772], [4.162, 5.529, 11.927], [2.78, 1.459, 6.134], [3.98, 1.48, 10.06], [8.992, 4.563, 5.527], [8.04, 6.053, 11.039], [10.44, 6.802, 5.537], [7.969, 2.235, 11.741], [10.389, 5.257, 6.01], [1.078, 8.143, 12.315], [3.793, 6.082, 8.146], [10.243, 8.867, 11.656], [9.154, 3.61, 9.657], [7.318, 1.001, 12.558], [3.939, 5.173, 5.034], [8.042, 10.459, 7.524], [7.034, 8.044, 7.401], [0.086, 0.824, 7.461], [4.993, 6.322, 7.103], [9.786, 8.22, 5.896], [7.77, 4.099, 6.517], [8.288, 8.968, 9.7], [9.235, 4.966, 8.736], [4.852, 0.269, 9.307], [6.305, 4.276, 5.859], [5.329, 0.082, 6.14], [9.033, 3.342, 11.269], [7.97, 1.132, 6.412], [10.423, 5.112, 7.644], [2.268, 8.272, 11.205], [4.768, 7.061, 20.44], [9.917, 3.556, 20.334], [5.782, 7.074, 23.935], [9.919, 7.042, 20.293], [4.649, 3.52, 20.318], [3.697, 3.713, 16.43], [2.211, 1.9, 18.122], [6.185, 3.273, 15.543], [8.545, 1.822, 22.173], [1.825, 8.819, 23.561], [4.411, 0.071, 22.462], [1.441, 8.935, 13.708], [9.658, 3.572, 22.462], [5.989, 5.409, 19.887], [5.823, 5.317, 21.979], [4.713, 1.891, 18.272], [7.387, 5.245, 18.32], [10.466, 1.652, 14.989], [8.224, 7.068, 23.987], [2.972, 0.07, 23.986], [3.296, 5.321, 22.174], [5.028, 10.441, 16.559], [0.531, 7.072, 23.933], [1.854, 7.185, 19.487], [5.782, 3.57, 23.937], [0.574, 8.818, 21.976], [2.972, 3.57, 23.989], [1.824, 5.32, 23.561], [8.223, 0.07, 23.986], [7.077, 8.819, 23.563], [0.938, 6.567, 12.598], [1.825, 1.818, 23.562], [9.904, 8.848, 18.343], [0.573, 5.321, 21.975], [9.931, 0.116, 20.298], [0.697, 8.794, 19.882], [4.473, 8.746, 18.446], [3.295, 1.822, 22.173], [8.547, 8.82, 22.172], [8.544, 5.321, 22.171], [8.609, 6.986, 18.512], [7.218, 7.11, 19.99], [9.898, 1.878, 18.297], [1.422, 7.102, 16.147], [8.223, 3.572, 23.989], [5.823, 1.812, 21.979], [2.252, 5.039, 12.234], [0.572, 1.811, 21.977], [3.41, 3.562, 18.659], [4.624, 0.134, 20.229], [7.075, 1.818, 23.563], [5.897, 8.751, 19.871], [3.565, 0.081, 18.331], [0.797, 5.338, 19.765], [0.85, 1.784, 19.72], [8.553, 3.613, 18.848], [4.41, 3.571, 22.466], [6.036, 1.818, 19.872], [2.972, 7.07, 23.987], [5.823, 8.818, 21.979], [1.903, 3.562, 20.057], [9.661, 0.071, 22.46], [7.075, 5.32, 23.564], [3.295, 8.82, 22.172], [0.532, 3.572, 23.931], [4.41, 7.072, 22.462], [5.783, 0.071, 23.935], [0.531, 0.07, 23.933], [7.444, 1.906, 18.325], [8.597, 0.096, 18.682], [7.589, 1.043, 14.157], [9.661, 7.071, 22.46], [1.807, 3.117, 15.58], [4.541, 5.329, 18.478], [7.02, 5.454, 14.338], [7.151, 3.584, 20.25], [2.937, 1.612, 14.984], [7.908, 10.096, 12.028], [0.872, 8.956, 15.74], [8.293, 6.979, 14.467], [1.278, 4.557, 10.501], [8.418, 0.072, 16.521], [6.637, 9.227, 16.289], [8.478, 7.263, 16.453], [3.193, 6.83, 17.645], [7.158, 0.057, 20.086], [4.808, 1.827, 15.921], [6.924, 8.426, 14.459], [2.039, 5.066, 18.049], [7.283, 8.868, 18.221], [8.639, 1.908, 15.682], [2.352, 9.579, 16.938], [5.046, 4.904, 14.899], [4.79, 6.527, 16.056], [9.856, 5.27, 18.375]]}, "structure_after_r2SCAN": {"cell_angstrom": [10.5, 10.5, 29.0], "elements": "O O O O Si O O Si O O O Si O O Si O O Si O O O O O O O O O O Si O Si O Si O O Si O Si O O O O Si O Si O O Si O O Si Si Si O O Si O O O O O Si Si O Si Si O Si Si Si O O O O O O O O O O O Hf Hf O Hf Hf O O O O O O O O O O O O O Hf O Hf O Hf O O O Hf O O O O Hf O O O O O Hf O Hf O Hf Hf Hf Hf Hf Hf Hf Hf O O O Hf Hf O O Hf O O O Hf O Hf Po O O O O O Po Po O O In O Po O In O O O Po O Po O O", "tags": "10111101010011110011001101001001100010001001010101010111000000010100100111211111222121211122212122222212121112221111221211211111212212222222111211111111111111111111111", "positions_angstrom": [[1.14, 1.897, 9.665], [8.316, 8.392, 5.189], [5.583, 3.488, 10.944], [2.544, 3.033, 11.883], [1.318, 2.992, 10.849], [8.593, 4.815, 11.903], [6.318, 6.711, 5.011], [5.338, 1.909, 10.924], [1.421, 1.264, 5.265], [6.25, 0.88, 9.963], [6.534, 1.057, 5.69], [5.37, 5.598, 5.702], [4.19, 9.433, 9.866], [4.34, 5.132, 9.319], [8.682, 8.928, 11.258], [10.465, 2.832, 11.798], [9.181, 1.003, 5.331], [1.27, 0.757, 8.562], [8.125, 7.475, 11.843], [5.729, 1.296, 12.401], [0.269, 9.429, 5.466], [5.67, 9.144, 5.498], [2.335, 4.533, 14.121], [3.087, 7.432, 8.761], [2.613, 5.385, 7.306], [6.505, 5.881, 10.619], [7.86, 4.992, 7.867], [8.038, 2.604, 7.048], [5.138, 5.025, 10.709], [3.978, 0.631, 5.466], [2.709, 4.539, 5.922], [9.054, 6.221, 9.754], [2.737, 8.719, 9.71], [3.137, 3.019, 6.219], [5.168, 0.045, 7.763], [8.206, 8.943, 8.09], [1.564, 9.759, 9.204], [0.126, 0.5, 5.848], [1.202, 4.577, 5.329], [2.591, 0.856, 7.635], [2.1, 10.432, 19.494], [9.595, 8.329, 7.511], [6.825, 8.054, 5.772], [4.183, 5.547, 11.908], [2.78, 1.459, 6.134], [3.999, 1.5, 10.05], [8.992, 4.563, 5.527], [8.047, 6.07, 11.015], [10.44, 6.802, 5.537], [8.002, 2.253, 11.726], [10.389, 5.257, 6.01], [1.084, 8.166, 12.295], [3.793, 6.082, 8.146], [10.248, 8.888, 11.638], [9.16, 3.615, 9.652], [7.347, 1.028, 12.546], [3.939, 5.173, 5.034], [8.042, 10.459, 7.524], [7.034, 8.044, 7.401], [0.086, 0.824, 7.461], [4.993, 6.322, 7.103], [9.786, 8.22, 5.896], [7.77, 4.099, 6.517], [8.279, 8.974, 9.696], [9.235, 4.966, 8.736], [4.86, 0.278, 9.303], [6.305, 4.276, 5.859], [5.329, 0.082, 6.14], [9.054, 3.37, 11.262], [7.97, 1.132, 6.412], [10.423, 5.112, 7.644], [2.277, 8.246, 11.187], [4.933, 7.098, 20.27], [10.112, 3.581, 20.177], [5.969, 7.106, 23.788], [10.102, 7.081, 20.139], [4.842, 3.548, 20.167], [3.823, 3.753, 16.311], [2.372, 1.954, 17.975], [6.341, 3.405, 15.405], [8.732, 1.855, 22.026], [2.011, 8.852, 23.414], [4.598, 0.103, 22.315], [1.446, 8.949, 13.682], [9.845, 3.605, 22.315], [6.172, 5.436, 19.746], [6.01, 5.35, 21.832], [4.886, 1.939, 18.114], [7.566, 5.275, 18.191], [10.627, 1.594, 14.865], [8.411, 7.101, 23.84], [3.159, 0.103, 23.839], [3.482, 5.353, 22.027], [5.236, 10.504, 16.426], [0.718, 7.105, 23.786], [2.051, 7.244, 19.354], [5.969, 3.602, 23.79], [0.761, 8.851, 21.829], [3.159, 3.602, 23.842], [2.011, 5.352, 23.414], [8.41, 0.102, 23.838], [7.264, 8.852, 23.416], [0.897, 6.59, 12.581], [2.012, 1.85, 23.414], [10.096, 8.885, 18.19], [0.76, 5.353, 21.828], [10.112, 0.149, 20.15], [0.879, 8.829, 19.753], [4.594, 8.766, 18.278], [3.482, 1.854, 22.026], [8.734, 8.852, 22.025], [8.731, 5.354, 22.024], [8.78, 7.01, 18.39], [7.391, 7.151, 19.855], [10.076, 1.905, 18.141], [1.591, 7.202, 16.128], [8.41, 3.604, 23.842], [6.01, 1.845, 21.832], [2.254, 5.089, 12.192], [0.759, 1.844, 21.83], [3.584, 3.612, 18.527], [4.807, 0.159, 20.059], [7.262, 1.851, 23.416], [6.045, 8.782, 19.724], [3.721, 0.136, 18.17], [0.983, 5.372, 19.622], [1.021, 1.828, 19.585], [8.732, 3.641, 18.716], [4.596, 3.604, 22.318], [6.211, 1.85, 19.726], [3.159, 7.102, 23.84], [6.01, 8.85, 21.832], [2.094, 3.588, 19.941], [9.848, 0.104, 22.313], [7.262, 5.352, 23.416], [3.482, 8.853, 22.025], [0.719, 3.605, 23.784], [4.597, 7.105, 22.315], [5.969, 0.104, 23.788], [0.718, 0.103, 23.786], [7.618, 1.931, 18.178], [8.767, 0.121, 18.562], [7.631, 1.098, 14.144], [9.848, 7.103, 22.313], [1.978, 3.06, 15.488], [4.735, 5.359, 18.335], [7.061, 5.611, 14.164], [7.346, 3.606, 20.112], [3.16, 1.644, 14.826], [7.934, 10.126, 12.014], [0.98, 9.016, 15.72], [8.453, 6.994, 14.358], [1.307, 4.58, 10.449], [8.635, 0.071, 16.398], [6.813, 9.263, 16.154], [8.631, 7.253, 16.328], [3.396, 6.883, 17.548], [7.338, 0.092, 19.956], [5.026, 1.898, 15.789], [7.204, 8.519, 14.323], [2.218, 5.106, 17.941], [7.439, 8.902, 18.091], [8.836, 1.89, 15.584], [2.507, 9.743, 16.749], [5.166, 4.969, 14.757], [4.918, 6.576, 15.916], [10.039, 5.302, 18.234]]}, "run_times": ["melt and quench of 2 cells with the learned potential PET-MAD, 64 runs (167 atoms): 2,156 to 4,934 s each on 4 vCPUs (AMD EPYC, Intel Xeon).", "r²SCAN relaxation, 125 runs (167 atoms): 555 to 2,486 s each on 16 vCPUs (AMD EPYC, Intel Xeon).", "HSE06 single point, 4 runs (167 atoms): 668 to 1,699 s each on 16 vCPUs (AMD EPYC, Intel Xeon)."]}